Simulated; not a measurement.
{"property": "formation energy and charge levels of a defect in a 2D semiconductor or insulator", "host": "monolayer WSSe (Janus 2H)", "formula": "WSSe", "defect": "an adatom of Ni on the S face", "symbol": "Ni_ad", "series": ["Adatoms on the S face, in monolayer WSSe, with what is put in changing", "Monolayers with Ni as an adatom, with the host changing"], "method": "Plane-wave PAW DFT in our DFT code, on a free-standing monolayer that repeats only in its plane, with no symmetry and no vibrations. r²SCAN+rVV10 made 107 rough relaxations in a cell of 48 sites at one k-point, from different sites, remade bonds, random moves and net spins, and from the lowest neutral shapes among 120 relaxations in the learned potential PET-MAD and in another. r²SCAN+rVV10 relaxed the lowest few at each charge in the main cell of 108 sites at Γ, and HSE06, which has no dispersion here, relaxed the lowest few of those, and each charge's shape at the next. r²SCAN+rVV10 also tried HSE06's lowest. rev-vdW-DF2 relaxed only r²SCAN+rVV10's lowest, or failing that HSE06's. Each of these three functionals has its own lattice, which is held. Forces were brought under 0.025 eV/Å. The charges from −2 to +2 were tried. The screened hybrid is a single point on HSE06's structure. It is r²SCAN with a share of exact exchange that follows the sheet's calculated screening, from 7% at short range to 100% at long range. Spin–orbit coupling is only in the values that name it, which are single points with any moment along the normal. Each listed charge's lowest state in the main cell was tested by our DFT code's search for lower electronic states. A charged cell is corrected to a lone defect by our own form of the dielectric-slab correction (after Komsa and others, Phys. Rev. X 4, 031044), with r²SCAN+rVV10's static polarisabilities and the far atoms' potentials.", "lab_check_and_known_error": "This kind missed its lab check for levels, sites and ionisation energies, and passed it for the type of doping. The levels were measured by tunnelling in Mo and W dichalcogenides on substrates, while these sheets are free, and are themselves uncertain by 0.1 to 0.35 eV. With spin–orbit shifts added, HSE06's one-electron levels missed 21 measured depths by 0.30 eV on average (14% of the gap, against a mark of 10%), mostly by being shallower, and ordered 87% of clearly different pairs rightly. Its charge transition levels missed 12 by 0.29 eV (15%), the screened hybrid's by 0.27 (14%), and both ordered only 55% rightly. HSE06 had the measured type of doping in 24 of 26 cases, and the site, shape or spin in 10 of 14, some of them measured on thicker crystals, and two hosts' ionisation energies missed by 3% on average. Before doubtful measurements were set aside those were 25 of 29, 10 of 15 and, for three hosts, 6%. No formation energy was checked against a measurement. In r²SCAN+rVV10, and mostly in Mo and W dichalcogenides, a cell about twice as large moved formation energies and levels by 0.02 eV on average (under 1% of the mean energy or gap), though a shallow carrier's can move by 0.2. In that functional VASP repeated 49 formation energies to 0.02 eV on average (0.7% of their mean size), and 99 levels to under 0.01 eV (0.3% of the gap). In 59 cases from across this kind, a search with three times the starts found an HSE06 state that was over 0.1 eV lower (4% of a typical gap) at 10 of 195 charges, by up to 0.85 eV, though at none in a Mo or W dichalcogenide.", "definitions": "A defect counts as named while its guests stay near their sites and no other atom leaves its own by most of a bond. Other defects of the same atoms, such as swaps, weren't searched in full. Charge transition levels are thermodynamic, between the lowest shapes and spins found at each charge, and include the weakly screened energy of charging a sheet in vacuum. Of the band gaps, only the screened hybrid's and G₀W₀'s have that energy too, so a level just beyond another method's edge (a negative depth) can be inside a free sheet's gap. The screened hybrid's depths can be a few tenths of an eV too large, as its gap is mostly wider than G₀W₀'s and lacks spin–orbit coupling. A substrate or a dielectric would narrow the gap, and make donors and acceptors shallower. A carrier spreads over the cell if its mean weight on the outer half of the atoms is over 60% of that on all. A charge that is only such a carrier isn't counted, and a method that doesn't hold a charge has no value for its levels. A defect that is positive at mid-gap acts as a donor, and one that is negative as an acceptor, while a neutral one may still be a deep trap. There two charges are given where a level lies within 0.1 eV, and a neutral defect's spread carrier counts as given up. The screening length is 2π times the in-plane polarisability. One-electron levels are Kohn–Sham eigenvalues above that method's valence band, aligned by the far atoms with no charge correction. They're among the ten bands on either side of the last filled one, less those that spread over the cell. Without spin or spin–orbit coupling each holds two electrons. HSE06's solid reservoirs have r²SCAN+rVV10's cells, which are scaled to its own minimum unless they hold layers, chains or molecules. In a limit that is rich in one of the host's elements, the monolayer sets the other's, and no further compound is considered. A method in which the monolayer is unstable against its elements has no such limits. Heights count from the bent sheet, and nearest atoms are in Å from the defect's middle, with z along the normal. Moments are Hirshfeld's. A small v is a vacancy.", "notes": ["The functionals differ over magnetic metals, and HSE06 suits them least, so formation energies from metallic Ni are less sure, though the levels don't rest on that. In HSE06, r²SCAN+rVV10 and rev-vdW-DF2 that metal has 0.9, 0.7 and 0.6 μB, and a cohesion of 3.4, 4.8 and 4.9 eV an atom.", "At the charge +2, HSE06 didn't hold a further hole at the defect.", "At the charge -1, r²SCAN+rVV10 didn't hold a further electron at the defect.", "In r²SCAN+rVV10 the level to the charge -2 lies well inside the conduction band, and isn't listed."], "host_values": {"vacuum": "Energies count from the mean of the two faces' vacuum levels. In HSE06 that of the S face, at positive z, lies 0.74 eV above the Se face's.", "lattice_constants_Å": {"HSE06": [3.222], "r²SCAN+rVV10": [3.234], "rev-vdW-DF2": [3.238]}, "bonds_in_HSE06_Å": {"W–S": [2.41], "W–Se": [2.52]}, "band_gap_eV": {"HSE06": 2.24, "screened hybrid": 2.76, "r²SCAN+rVV10": 1.85, "rev-vdW-DF2": 1.74, "r²SCAN+rVV10 with spin–orbit coupling": 1.58, "G₀W₀ from r²SCAN, on HSE06's structure": 2.54}, "valence_band_from_the_vacuum_eV": {"HSE06": -5.82, "screened hybrid": -6.12, "r²SCAN+rVV10": -5.67, "rev-vdW-DF2": -5.64, "r²SCAN+rVV10 with spin–orbit coupling": -5.43}, "static_screening_length_in_r²SCAN+rVV10_Å": 41.2, "formation_energy_eV_per_formula_unit": {"HSE06": -2.31, "r²SCAN+rVV10": -2.05, "rev-vdW-DF2": -1.95}}, "formation_energy_when_neutral_eV": {"from fcc Ni": {"HSE06": 1.64, "r²SCAN+rVV10": 1.79, "rev-vdW-DF2": 1.63}}, "energy_released_as_the_free_neutral_atom_joins_the_sheet_eV": {"HSE06": 1.73, "r²SCAN+rVV10": 3.06, "rev-vdW-DF2": 3.24}, "charge_with_the_Fermi_level_at_mid_gap": {"HSE06": "0", "screened hybrid": "0", "r²SCAN+rVV10": "0", "rev-vdW-DF2": "0"}, "charges_stable_within_the_gap": {"HSE06": [1, 0], "screened hybrid": [1, 0]}, "charge_transition_levels": [{"transition": "(+1/0)", "from_the_vacuum_eV": {"HSE06": -4.91, "screened hybrid": -5.44, "r²SCAN+rVV10": -5.63, "rev-vdW-DF2": -5.85, "r²SCAN+rVV10 with spin–orbit coupling": -5.61}, "above_the_valence_band_eV": {"HSE06": 0.9, "screened hybrid": 0.68, "r²SCAN+rVV10": 0.04, "rev-vdW-DF2": -0.21, "r²SCAN+rVV10 with spin–orbit coupling": -0.19}, "below_the_conduction_band_eV": {"HSE06": 1.33, "screened hybrid": 2.08, "r²SCAN+rVV10": 1.81, "rev-vdW-DF2": 1.96, "r²SCAN+rVV10 with spin–orbit coupling": 1.77}}], "agreement_of_the_methods": "HSE06, r²SCAN+rVV10 and rev-vdW-DF2 agree on the sign of the formation energy from the elements, and span 0.16 eV, or 9% of the largest. HSE06, screened hybrid, r²SCAN+rVV10 and rev-vdW-DF2 agree on its charge at mid-gap. From the vacuum, the 4 functionals' (+1/0) levels span 0.94 eV, or 42% of HSE06's gap.", "states": [{"charge": 1, "method": "HSE06", "net_spin_μB": 1, "structure": "One Ni lies 1.21 Å beyond the sheet's outer plane of atoms, in line with a site of W along the normal, with 3 S at 2.26 (×2) and 2.28 Å and 1 W at 2.74 Å.", "largest_moments_μB": ["Ni 0.95"], "Bader_charges_e": ["Ni +0.63"], "one_electron_levels_in_the_gap_eV": {"HSE06": ["2.12: up, empty, 46% on W, 19% on Ni, 18% on Se, 17% on S", "2.11: down, empty, 37% on W, 32% on Ni, 19% on S, 13% on Se", "2.17: down, empty, 68% on W, 12% on S, 12% on Se, 7% on Ni", "2.20: down, empty, 57% on W, 16% on S, 16% on Se, 11% on Ni"], "r²SCAN+rVV10 with spin–orbit coupling": ["0.31: empty", "1.45: empty", "1.50: empty"]}, "charge_correction_eV": 0.86, "nearest_atoms": ["Ni 0.00 0.00 2.85", "S 1.68 -0.92 1.65", "S -1.68 -0.92 1.65", "S 0.00 1.94 1.66", "W 0.00 0.03 0.11", "S 0.00 -3.70 1.64"]}, {"charge": 0, "method": "HSE06", "net_spin_μB": 0, "structure": "One Ni lies 0.95 Å beyond the sheet's outer plane of atoms, in line with a site of W along the normal, with 3 S at 2.13 Å and 1 W at 2.49 Å.", "Bader_charges_e": ["Ni +0.28"], "one_electron_levels_in_the_gap_eV": {"HSE06": ["0.09 (×2): filled, 39% on W, 37% on Ni, 15% on S, 9% on Se", "0.21: filled, 35% on W, 34% on Ni, 24% on S, 8% on Se"], "r²SCAN+rVV10 with spin–orbit coupling": ["0.04 (×4): filled", "0.09 (×2): filled"]}, "nearest_atoms": ["Ni 0.00 0.00 2.58", "S 0.00 1.92 1.66", "S -1.66 -0.96 1.66", "S 1.66 -0.96 1.66", "W 0.00 0.00 0.09", "S -3.23 1.86 1.62", "S 3.23 1.86 1.62", "S 0.00 -3.73 1.62"]}], "lowest_neutral_shapes_of_the_search": [{"method": "r²SCAN+rVV10, roughly, in the small cell", "above_the_lowest_eV": 0.0, "net_spin_μB": 0, "structure": "One Ni lies 0.93 Å beyond the sheet's outer plane of atoms, in line with a site of W along the normal, with 3 S at 2.11 Å and 1 W at 2.49 Å."}, {"method": "r²SCAN+rVV10, roughly, in the small cell", "above_the_lowest_eV": 0.39, "net_spin_μB": 0, "structure": "One Ni lies 0.49 Å beyond the sheet's outer plane of atoms, in a hollow, with 3 S at 2.06 Å and 3 W at 2.75 Å."}, {"method": "r²SCAN+rVV10, roughly, in the small cell", "above_the_lowest_eV": 1.49, "net_spin_μB": 2, "structure": "One Ni lies 0.10 Å beyond the sheet's outer plane of atoms, in a hollow, with 3 S at 2.05 and 2.08 (×2) Å and 3 W at 2.58 Å."}, {"method": "r²SCAN+rVV10, roughly, in the small cell", "above_the_lowest_eV": 1.83, "net_spin_μB": 0, "structure": "One Ni lies 1.92 Å beyond the sheet's outer plane of atoms, in line with a site of S along the normal, with 1 S at 1.93 Å."}], "run_times": ["r²SCAN+rVV10 single point in our DFT code (48 atoms): 16 s on 4 vCPUs (AMD EPYC).", "r²SCAN+rVV10 rough relaxations of the search, up to eight in turn, in our DFT code, 21 runs (49 atoms): 108 to 3,398 s each on 4 vCPUs (AMD EPYC 9755).", "relaxations with a learned potential, and not DFT (49 atoms): 10 s on one shared H100.", "relaxations with the learned potential PET-MAD, and not DFT (49 atoms): 134 s on 16 vCPUs (AMD EPYC).", "r²SCAN+rVV10 single point in our DFT code, 4 runs (108 to 109 atoms): 33 to 266 s each on 16 vCPUs (AMD EPYC, Intel Xeon Platinum 8488C).", "r²SCAN+rVV10 relaxation in our DFT code, 13 runs (109 atoms): 73 to 296 s each on 16 vCPUs (AMD EPYC 9755, Intel Xeon 6975P-C, Intel Xeon Platinum 8488C).", "HSE06 single point in our DFT code (108 atoms): 14 s on one H200.", "HSE06 relaxation in our DFT code, 7 runs (109 atoms): 14 to 28 s each on one H100.", "HSE06 search for a lower electronic state in our DFT code, 2 runs (109 atoms): 52 to 126 s each on one H100.", "r²SCAN+rVV10 search for a lower electronic state in our DFT code, 2 runs (109 atoms): 489 to 703 s each on 16 vCPUs (AMD EPYC 9755).", "screened hybrid single point in our DFT code (108 atoms): 34 s on one H200.", "screened hybrid single point with a search for a lower electronic state in our DFT code, 2 runs (109 atoms): 51 to 164 s each on one H100.", "rev-vdW-DF2 single point in our DFT code (108 atoms): 26 s on 16 vCPUs (AMD EPYC).", "rev-vdW-DF2 relaxation with a search for a lower electronic state in our DFT code, 2 runs (109 atoms): 73 to 640 s each on 16 vCPUs (AMD EPYC 9755, Intel Xeon Platinum 8488C).", "r²SCAN+rVV10 spin–orbit single point in our DFT code (108 atoms): 15 s on one H200.", "r²SCAN+rVV10 spin–orbit single point with a search for a lower electronic state in our DFT code, 2 runs (109 atoms): 28 to 74 s each on one H100."]}